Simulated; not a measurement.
{"formula": "K2Li2ZrS4", "space_group": "C2/m", "property": "refractive index and optical absorption", "method": {"name": "r²SCAN by independent particles, moved to HSE06's gap, without excitons, local fields, phonons or spin–orbit coupling", "program": "dft", "known_error": "In our tests on 54 crystals with direct gaps over 1.2 eV, it missed the refractive index measured below the gap by 3% on average, while Abbe numbers were about a quarter too high, and absorption near the edge was often only half the measured."}, "notes": ["The onsets share the error of HSE06's gap. In our tests on 150 semiconductors to which it gave 1 to 4 eV, HSE06 missed the measured gap by 0.3 eV on average, and was up to about 1 eV too narrow in ionic ones.", "The remaining notes are on the crystal's structure and ground state.", "The gap in r²SCAN is typically 20 to 30% too narrow, by our tests."], "values": {"refractive_index_at_long_wavelengths": 2.24, "electronic_permittivity": 5.02, "refractive_index_at_589_nm": 2.44, "refractive_index_at_589_nm_by_polarisation": {"along c": 2.31, "perpendicular to the bc plane": 2.44, "along b": 2.56}, "birefringence_at_long_wavelengths": 0.145, "birefringence_at_589_nm": 0.252, "abbe_number": null, "onset_of_direct_absorption_at_1_per_μm_eV": 2.33, "onset_above_band_gap_eV": 0.11, "onset_of_direct_absorption_at_10_per_μm_eV": 3.48, "direct_absorption_at_589_nm_per_μm": 0, "efficiency_of_an_ideal_solar_cell_0.5_μm_thick_by_direct_absorption_percent": 15.4}, "structure": {"cell": {"a": 14.379, "b": 3.89, "c": 7.399, "beta": 110.09}, "sites": [["K", "4i", 0.1377, 0, 0.5602], ["Li", "4i", 0.3192, 0, 0.0155], ["Zr", "2a", 0, 0, 0], ["S", "4i", 0.1901, 0, 0.1685], ["S", "4i", 0.4852, 0, 0.2269]], "relaxed_in": "r²SCAN", "starting_structure": "a calculated one from the Alexandria database"}, "ground_state": {"method": "r²SCAN", "program": "dft", "energy_above_hull_meV_per_atom": 0, "magnetic_order": "none"}, "notes_on_the_results": {"notes": ["Every transition is moved up by 0.56 eV, which makes the least direct gap 2.22 eV, as in HSE06. That is also its band gap.", "The transition across r²SCAN's least direct gap, at Γ, is weak: its Kane energy 2|p|²/m is 0.31 eV, as a mean over polarisations. The first transition at that point whose mean Kane energy is 1 eV or more lies 1.11 eV higher.", "Some polarisation reaches 1 per μm at 2.24 eV, and at 3.43 eV all of them do, a spread of 1.19 eV. The first polarisation lies along b and the last perpendicular to the bc plane, 90° apart.", "Up to 9 eV, the mean ε₂, smoothed by 0.1 eV, has peaks of 1.0 at 2.7 eV, 8.2 at 3.8 eV, 6.0 at 6.8 eV and 5.4 at 7.7 eV.", "The mean index rises by 0.2174 from 656 to 486 nm, for an Abbe number of 6.6, which doesn't count, since the crystal absorbs at or near those wavelengths.", "Sunlight (AM1.5G) offers 10.4 mA/cm² above the band gap of 2.22 eV, of which a film 500 nm thick on a mirror, with no reflection at its front, absorbs 8.8. With only the radiative loss of a perfect absorber with that gap, a film's efficiency would be 15.4%."]}, "run_times": {"this_property": ["HSE06 single point with band energies (9 atoms, 60 k-points, bands at 3 k-points): 9 s on 16 vCPUs (AMD EPYC).", "r²SCAN single point with independent-particle optics (9 atoms, 96 k-points, 48-point k-mesh for the optics, 73 bands, k·p interpolation between the k-points): 42 s on 4 vCPUs (Intel Xeon).", "r²SCAN single point with independent-particle optics (9 atoms, 96 k-points, 1 k-point for the optics, 21 empty bands): 17 s on 4 vCPUs (Intel Xeon).", "Together these used 6.3 vCPU-minutes."]}}